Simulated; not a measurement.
{"formula": "Sr2La2CuMnO8", "space_group": "P4/mmm", "property": "magnetic ground state among collinear orders", "method": {"name": "r²SCAN+U (U = 1.7 eV on Mn)", "program": "dft", "known_error": "On oxides and halides with a U in our tests, it told rightly whether a magnet has a net moment or is an antiferromagnet in 158 of 184, missed measured ordered moments by 0.3 μB on average, and gave an order to 10 of 11 that really have none. Its competing phases and elements may have used any of our builds. Put on one zero, their energies agreed within 0.13 meV per atom in nine of ten, but about one magnetic run in fifty ended in another state."}, "notes": ["The moments are spins alone, and a site's is that within a sphere whose radius is about 0.4 of its atom's shortest bond.", "A label such as O2 counts that element's sites, in the structure's order.", "r²SCAN binds monovalent Cu in oxides too weakly against divalent Cu and the metal, by about 0.1 eV for each Cu atom in our test against measurement. So it makes Cu₂O unstable against CuO and Cu, though the real one is stable."], "caution": "Some of these results are doubtful; see the notes after them.", "values": {"magnetic_order": "antiferromagnetic", "kind_of_order_is_decided_in_this_method": true, "net_moment_μB_per_formula_unit": 0.0, "site_moments_μB": {"Cu": [0.69, -0.69], "Mn": [3.18, -3.18], "O2": [0.1, -0.1, 0.0], "O3": [0.13, -0.13], "O4": [0.04, -0.04]}, "list_of_orders": [{"order": "the ground state's order (spins opposed in none of the Mn–Mn pairs at 3.84 Å and all at 12.48 Å)", "energy_meV_per_magnetic_atom": -11.2}, {"order": "parallel spins on Mn with Cu opposed (0.6 μB on Cu)", "energy_meV_per_magnetic_atom": -3.8}, {"order": "parallel spins (0.3 μB on Cu)", "energy_meV_per_magnetic_atom": 0}, {"order": "spins opposed in 1/4 of the Mn–Mn pairs at 3.84 Å and half at 12.48 Å (0.5 μB on Cu)", "energy_meV_per_magnetic_atom": 32}, {"order": "spins opposed in all of the Mn–Mn pairs at 3.84 Å and none at 12.48 Å (0.6 μB on Cu)", "energy_meV_per_magnetic_atom": 121}]}, "structure": {"cell": {"a": 3.861, "c": 12.412}, "sites": [["Sr", "2g", 0, 0, 0.3623], ["La", "2h", 0.5, 0.5, 0.1429], ["Cu", "1a", 0, 0, 0], ["Mn", "1d", 0.5, 0.5, 0.5], ["O", "2e", 0, 0.5, 0.5], ["O", "2f", 0, 0.5, 0], ["O", "2g", 0, 0, 0.1664], ["O", "2h", 0.5, 0.5, 0.3318]], "relaxed_in": "r²SCAN+U (U = 1.7 eV on Mn)", "starting_structure": "a calculated one from the Alexandria database"}, "ground_state": {"method": "r²SCAN+U", "program": "dft", "energy_above_hull_meV_per_atom": 42}, "notes_on_the_results": {"notes": ["By their coarse meshes of k-points, the list's energies can be several meV off.", "Spins are opposed in half of the Cu–Cu pairs at 3.86 Å and in none of the Mn–Mn pairs at 3.86 Å. The pairs that O bridges at over 140° are Cu–O–Cu at 3.86 Å (180°), half opposed; and Mn–O–Mn at 3.86 Å (180°), all parallel.", "This is the lowest state found from 17 collinear starts. The list's distances and energies, per Cu or Mn atom, are from rougher runs with fewer k-points, on the structure relaxed from parallel spins. With the two compared states relaxed and with the full k-points, this state lies 25 meV per Cu or Mn atom below the state whose large Mn spins are parallel. The list leaves out further states, from −5.2 up.", "In its magnetic order, a distortion strains the crystal by up to 0.5%, which is averaged out in the structure that is given.", "The electrons with a U may settle in several states, and this is the lowest that a search found in this cell.", "The crystal comes out as a metal with its U, which suits insulators: a U favours moments, and an order of charges or orbitals that would open a gap can be missed."]}}